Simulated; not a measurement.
{"formula": "Zr2CoRu", "space_group": "P4/mmm", "property": "Mössbauer parameters", "of": {"nucleus": "99Ru"}, "method": {"name": "r²SCAN", "program": "dft", "known_error": "In our tests its isomer shifts missed 11 measured ones by 0.06 mm/s on average, of a range of 1.9."}, "notes": ["The parameters are for atoms at rest. Velocities are for the γ ray of 89.4 keV. The coupling is eQVzz, for the excited level's tabulated quadrupole moment Q of +231 mb (Stone, IAEA, INDC(NDS)-0833, 2021).", "The hyperfine field rests on the calculated magnetic order, leaves out its orbital and dipolar parts, which can be as large, and isn't given as a value. In our tests on two oxides, with parallel spins, it was 0.9 and 2.9 times the measured one.", "The isomer shift is against Ru metal, from the density at the nucleus by a straight line that is fitted to the measured shifts of 11 sites. Four of those are complex ions, which we calculated in salts of our own choice. We haven't compared this nucleus's calculated couplings with measured ones.", "The gradients are those of the magnetic state, whose order, uneven filling of the orbitals or slight distortion can give a site a gradient or an asymmetry that the structure's symmetry forbids.", "The remaining notes are on the crystal's structure and ground state.", "r²SCAN puts the magnetic metals Cr, Fe and Co too low in energy beside many of their compounds, so one that has been made can seem unstable, most of all where that element is among its competing phases.", "r²SCAN can give a metal moments that are too large, or that the real one lacks, and can choose the wrong order."], "values": {"sites": {"Ru": {"isomer_shift_mm_per_s": 0.01, "quadrupole_coupling_mm_per_s": 0.06, "Vzz_1e21_V_per_m2": 0.82, "asymmetry": 0, "Vzz_axis": "along c", "contact_hyperfine_field_T": null}}}, "structure": {"cell": {"a": 3.235, "c": 6.475}, "sites": [["Zr", "2g", 0, 0, 0.2465], ["Co", "1c", 0.5, 0.5, 0], ["Ru", "1d", 0.5, 0.5, 0.5]], "relaxed_in": "r²SCAN", "starting_structure": "a calculated one from the Alexandria database"}, "ground_state": {"method": "r²SCAN", "program": "dft", "energy_above_hull_meV_per_atom": 11, "magnetic_order": "ferromagnetic"}, "notes_on_the_results": {"notes": ["At Ru the calculation gives a contact hyperfine field of +2.6 T, counted as positive along the crystal's net spin moment.", "By Löwdin's projections, Ru's d orbitals hold 7.44 electrons, and dxy + dx²−y² − (dxz + dyz)/2 − dz² is +0.01, with z along the axis of Vzz. These counts move charge from anions to cations, so they compare only between sites with like neighbours, and to about 0.03 electron. A positive imbalance makes Vzz more positive, but uneven p orbitals, which aren't counted, often outweigh it."]}, "run_times": {"this_property": ["r²SCAN single point with electric field gradients, 2 runs (4 atoms, spin-polarised): 45 s (5,776 k-points) and 77 s (14,872 k-points) on 16 vCPUs (AMD EPYC).", "r²SCAN single point (4 atoms, 3,456 k-points, spin-polarised): 98 s on 4 vCPUs (AMD EPYC).", "Together these used 39 vCPU-minutes."]}}